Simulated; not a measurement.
{"formula": "ZnCoO3", "space_group": "C2/c", "property": "effective masses", "method": {"name": "r²SCAN+U without spin–orbit coupling or phonons, as the bare bands' conductivity masses, averaged over each edge's carriers at 300 K", "program": "The DFT code and BoltzTraP2 26.3.1"}, "notes": ["A carrier's mass is the harmonic mean over directions.", "The distance to the next band is the least at one k-point, among the states within 0.1 eV of the edge.", "The moments are held in their order, which a real crystal may have lost at 300 K. Another order, even of nearly the same energy, can halve or double a heavy mass.", "Values are capped at 50 mₑ. A heavier mass is only rough, and the interpolation's noise can make it far too light.", "These masses can depend strongly on the U, and with the same U two codes differed by a quarter in one of our tests. Real carriers in such a crystal may hop as small polarons, which are left out.", "Coordinates of k are in the reciprocal axes of the conventional cell.", "The remaining notes are on the crystal's structure and ground state.", "In our tests on oxides, the gap in r²SCAN with a U missed measured ones by 0.5 eV on average, and was about as often too wide as too narrow.", "r²SCAN+U can choose the wrong magnetic order, or give one to a crystal that really has none."], "caution": "Some of these results are doubtful; see the notes after them.", "structure": {"cell": {"a": 9.436, "b": 8.481, "c": 5.037, "beta": 97.37}, "sites": [["Zn", "8f", 0.1846, 0.0947, 0.3048], ["Co", "4e", 0, 0.411, 0.25], ["Co", "4e", 0, 0.7542, 0.25], ["O", "8f", 0.1018, 0.418, 0.6086], ["O", "8f", 0.1023, 0.2671, 0.0946], ["O", "8f", 0.1272, 0.1075, 0.6535]], "relaxed_in": "r²SCAN+U (U = 2.3 eV on Co)", "starting_structure": "a calculated one from the Materials Project"}, "values": {"electron_mass_mₑ": 8.7, "electron_masses_by_direction_mₑ": {"along c": 5.5, "along b": 6.5, "normal to the bc plane": "over 50"}, "electron_density_of_states_mass_mₑ": 11, "effective_density_of_conduction_states_at_300_K_per_cm3": 9.3e+20, "conduction_bottom_at": "zone-boundary point k = (1, 0, 0)", "distance_to_the_next_conduction_band_of_its_spin_eV": 0.05, "hole_mass_mₑ": 5.0, "hole_masses_by_direction_mₑ": {"at 2° from the normal to the ab plane": 2.0, "at 2° from a": 15, "along b": 22}, "hole_density_of_states_mass_mₑ": 8.4, "effective_density_of_valence_states_at_300_K_per_cm3": 6.1e+20, "valence_top_at": "near k = (0, 0.47, 0)", "distance_to_the_next_valence_band_of_its_spin_eV": 0.3}, "ground_state": {"method": "r²SCAN+U", "program": "dft", "energy_above_hull_meV_per_atom": 164, "magnetic_order": "antiferromagnetic"}, "notes_on_the_results": {"notes": ["Electrons, whose edge lies at the zone-boundary point k = (1, 0, 0): 5.49 mₑ along c, 6.52 along b and 100 normal to the bc plane, with a harmonic mean of 8.69. Their density-of-states mass, with all bands and valleys, is 11.1 mₑ. At the edge's own wavevector, the next band of its spin lies 0.34 eV higher. Among the states within 0.1 eV of the edge, that vertical distance falls to about 0.05 eV.", "HSE06 puts the conduction bottom at Γ, so the electrons' masses may differ from these.", "HSE06 puts the valence top at Γ, so the holes' masses may differ from these.", "The gap of these bands, 0.81 eV, is well under HSE06's, 1.92, but HSE06 can overstate the gaps of such compounds, so either may be the nearer.", "The remaining notes are on the crystal's structure and ground state.", "Another structure of this formula, one from the Materials Project in space group P-1, lies 22 meV per atom below the crystal."], "on_the_method": {"known_error": "We have no test on magnets or on bands as narrow as its electrons' and holes', whose masses depend strongly on the functional and the U, and whose real carriers often hop as small polarons."}}, "run_times": {"this_property": ["r²SCAN+U single point with band energies, 6 runs (20 atoms, 192 k-points, spin-polarised): from 31 s (bands at 1 k-point) to 1.9 min (bands at 320 k-points) on 16 vCPUs (AMD EPYC), summing to 7.1 min.", "BoltzTraP2, band interpolation and Boltzmann transport (20 atoms, 10 bands, 528 irreducible k-points): 9 s on 4 vCPUs (AMD EPYC).", "Together these used 1.9 vCPU-hours."]}}